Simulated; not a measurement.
{"formula": "Zn3InGaO6", "space_group": "Cm", "property": "band gap under pressure", "method": {"name": "r²SCAN, from cells of slightly less and more volume with the shape and atoms relaxed, at 0 K", "program": "dft", "known_error": "In our tests of r²SCAN on nine mostly stiff crystals without moments, the gap's dE/d ln V was on average 1.0 eV from the measured one and its dE/dP 7 meV per GPa, though a soft crystal's error per GPa can be many times that."}, "notes": ["The remaining notes are on the crystal's structure and ground state.", "The gap of an oxide of Zn, Cd, In or tetravalent Sn in r²SCAN is often half the real one."], "structure": {"cell": {"a": 27.829, "b": 3.276, "c": 11.397, "beta": 94.04}, "sites": [["Zn", "2a", 0, 0, 0], ["Zn", "2a", 0, 0, 0.4922], ["Zn", "2a", 0.0903, 0, 0.3397], ["Zn", "2a", 0.1863, 0, 0.0253], ["Zn", "2a", 0.1886, 0, 0.5268], ["Zn", "2a", 0.278, 0, 0.3732], ["Zn", "2a", 0.2821, 0, 0.876], ["Zn", "2a", 0.4981, 0, 0.2429], ["Zn", "2a", 0.4999, 0, 0.7431], ["Zn", "2a", 0.5948, 0, 0.0961], ["Zn", "2a", 0.7778, 0, 0.1225], ["Zn", "2a", 0.7828, 0, 0.6214], ["In", "2a", 0.3889, 0, 0.0594], ["In", "2a", 0.3903, 0, 0.5582], ["In", "2a", 0.8884, 0, 0.3086], ["In", "2a", 0.8918, 0, 0.8096], ["Ga", "2a", 0.0911, 0, 0.8452], ["Ga", "2a", 0.5942, 0, 0.5933], ["Ga", "2a", 0.6843, 0, 0.2747], ["Ga", "2a", 0.6901, 0, 0.7721], ["O", "2a", 0.0188, 0, 0.33], ["O", "2a", 0.0225, 0, 0.8318], ["O", "2a", 0.1011, 0, 0.518], ["O", "2a", 0.1054, 0, 0.0022], ["O", "2a", 0.1743, 0, 0.8415], ["O", "2a", 0.1824, 0, 0.3565], ["O", "2a", 0.2593, 0, 0.0319], ["O", "2a", 0.2604, 0, 0.5415], ["O", "2a", 0.3497, 0, 0.3873], ["O", "2a", 0.3517, 0, 0.8828], ["O", "2a", 0.4273, 0, 0.2324], ["O", "2a", 0.4305, 0, 0.7316], ["O", "2a", 0.5213, 0, 0.0829], ["O", "2a", 0.5242, 0, 0.5825], ["O", "2a", 0.5997, 0, 0.7631], ["O", "2a", 0.6104, 0, 0.2673], ["O", "2a", 0.6706, 0, 0.6137], ["O", "2a", 0.6782, 0, 0.1121], ["O", "2a", 0.7565, 0, 0.286], ["O", "2a", 0.7576, 0, 0.7851], ["O", "2a", 0.8495, 0, 0.1346], ["O", "2a", 0.8525, 0, 0.6379], ["O", "2a", 0.9291, 0, 0.9828], ["O", "2a", 0.9295, 0, 0.4825]], "relaxed_in": "r²SCAN", "starting_structure": "a calculated one from the Open Quantum Materials Database"}, "values": {"gap_slope_with_pressure_meV_per_GPa": 16.7, "gap_slope_with_log_volume_eV": -2.72, "least_direct_gap_slope_with_log_volume_eV": -2.92, "hydrostatic_bulk_modulus_GPa": 162}, "ground_state": {"method": "r²SCAN", "program": "dft", "energy_above_hull_meV_per_atom": 16, "band_gap_eV": 1.51, "magnetic_order": "none"}, "notes_on_the_results": {"notes": ["With 2% less and more volume (steps of 0.02 in ln V), and the shape and atoms relaxed, the pressure changes by +3.40 and −3.09 GPa, which is a bulk modulus of 162 GPa. Each 1% of volume changes a by 0.44%, b by 0.27% and c by 0.29%, and the angles too.", "The r²SCAN gap changes by +55 meV when squeezed and by −53 meV when stretched, so dE/d ln V is −2.72 eV and dE/dP is 16.7 meV per GPa.", "The least direct gap changes by +60 meV when squeezed and by −57 meV when stretched, so its dE/d ln V is −2.92 eV and its dE/dP is 18.0 meV per GPa."]}, "run_times": {"this_property": ["r²SCAN relaxation in a fixed cell, 7 runs (44 atoms, 96 k-points): from 58 s (2 steps) to 1.7 min (5 steps) on 16 vCPUs (AMD EPYC), summing to 9.3 min.", "r²SCAN single point with band energies, 3 runs (44 atoms, 40 k-points): from 19 s (bands at 29 k-points) to 37 s (bands at 45 k-points) on 16 vCPUs (AMD EPYC), summing to 84 s.", "Together these used 2.9 vCPU-hours."]}}